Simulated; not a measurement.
{"formula": "Na5SiAs3", "space_group": "P2_1/c", "property": "effective masses", "method": {"name": "r²SCAN without spin–orbit coupling or phonons, as the bare bands' conductivity masses, averaged over each edge's carriers at 300 K", "program": "The DFT code and BoltzTraP2 26.3.1", "known_error": "In our tests against HSE06 with spin–orbit coupling, r²SCAN's mean masses were 8% off for the electrons of 12 semiconductors and 13% off for the holes of nine, which were mostly too light."}, "notes": ["A carrier's mass is the harmonic mean over directions.", "The distance to the next band is the least at one k-point, among the states within 0.1 eV of the edge.", "Coordinates of k are in the reciprocal axes of the conventional cell.", "The remaining notes are on the crystal's structure and ground state.", "The gap in r²SCAN is typically 20 to 30% too narrow, by our tests."], "caution": "Some of these results are doubtful; see the notes after them.", "values": {"electron_mass_mₑ": 0.77, "electron_masses_by_direction_mₑ": {"along b": 0.57, "normal to the ab plane": 0.63, "along a": 1.9}, "electron_density_of_states_mass_mₑ": 2.0, "effective_density_of_conduction_states_at_300_K_per_cm3": 7e+19, "conduction_bottom_at": "near k = (0.27, 0.38, −0.36)", "distance_to_the_next_conduction_band_eV": 0.0, "hole_mass_mₑ": 1.9, "hole_masses_by_direction_mₑ": {"at 8° from the normal to the ab plane": 0.98, "along b": 3.0, "at 8° from a": 3.8}, "hole_density_of_states_mass_mₑ": 3.8, "effective_density_of_valence_states_at_300_K_per_cm3": 1.8e+20, "valence_top_at": "near k = (0.23, 0, −0.2)", "distance_to_the_next_valence_band_eV": 0.0}, "structure": {"cell": {"a": 8.153, "b": 7.475, "c": 15.724, "beta": 121.57}, "sites": [["Na", "4e", 0.0037, 0.1633, 0.081], ["Na", "4e", 0.0717, 0.0054, 0.7571], ["Na", "4e", 0.2639, 0.5161, 0.0875], ["Na", "4e", 0.318, 0.6521, 0.7418], ["Na", "4e", 0.4174, 0.0299, 0.0825], ["Si", "4e", 0.343, 0.1406, 0.4149], ["As", "4e", 0.0778, 0.2392, 0.9197], ["As", "4e", 0.347, 0.6848, 0.934], ["As", "4e", 0.3561, 0.2338, 0.275]], "relaxed_in": "r²SCAN", "starting_structure": "a measured one from the Crystallography Open Database"}, "ground_state": {"method": "r²SCAN", "program": "dft", "energy_above_hull_meV_per_atom": 0, "magnetic_order": "none"}, "notes_on_the_results": {"notes": ["HSE06 puts the conduction bottom at Γ, so the electrons' masses may differ from these."]}, "run_times": {"this_property": ["r²SCAN single point with band energies, 7 runs (36 atoms, 18 k-points): from 10 s (bands at 2 k-points) to 2.0 min (bands at 320 k-points) on 16 vCPUs (AMD EPYC), summing to 8.7 min.", "BoltzTraP2, band interpolation and Boltzmann transport (36 atoms, 10 bands, 656 irreducible k-points): 19 s on 4 vCPUs (AMD EPYC).", "Together these used 2.4 vCPU-hours."]}}